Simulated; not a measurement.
{"formula": "Zn3Al2", "space_group": "Fddd", "property": "orbital make-up of the electronic states", "method": {"name": "r²SCAN, with Löwdin's projections of the states", "program": "our DFT code", "known_error": "In our tests on 61 crystals, our DFT code and VASP agreed within 0.05 eV on a centre and 1 point on a share nine times in ten, but another choice of orbitals often changes a share by 10 to 60% of itself, and typically moves a centre by 0.1 eV, or by 0.3 for an early metal's d and 0.7 for a metal's p."}, "notes": ["Our DFT code projects the states on free atoms' orbitals, made orthogonal by Löwdin's method, and our own script averages over energy, so counts and shares are approximate.", "A shell's centre is the mean energy of the middle 80% of its filled states, over all its element's atoms, and its marks are the means around their 10% and 90% points. Its count includes its share of the bonds, so a formally empty shell has one too.", "In our tests against measurement (in arXiv:1505.05245 and arXiv:2007.11150), r²SCAN put the d states of Zn and Cd 1.6 to 3.2 eV too high.", "Energies are from the Fermi level, and states are counted down to −17 eV. A shell may have gaps between its marks, so its centre is a mean and needn't be a level. Weight in a distant band can pull a mark far out, and the centre too.", "Densities of states are of both spins, and are converged to about 5%, except beside narrow peaks and in dips. Those at the Fermi level are averaged over about 0.1 eV, so beside a steep edge they take in its tail."], "caution": "Some of these results are doubtful; see the notes after them.", "values": {"filled_shells": {"Zn 3d": {"electrons_per_atom": 10.0, "centre_eV": -7.9, "lower_mark_eV": -8.4, "upper_mark_eV": -7.4}, "Al 3p": {"electrons_per_atom": 2.9, "centre_eV": -4.12, "lower_mark_eV": -8.6, "upper_mark_eV": -0.8}}, "states_at_the_fermi_level_per_eV_per_atom": 0.25, "mean_states_per_eV_per_atom_in_ranges_from_the_fermi_level": {"−1.5 to 0 eV": 0.3, "−0.3 to 0 eV": 0.26, "0 to 0.3 eV": 0.25, "0 to 1.5 eV": 0.3}, "shares_at_the_fermi_level_percent": {"Al 3p": 47, "Zn 3d": 2, "the rest": 51}, "states_at_the_fermi_level_per_eV_per_atom_of_its_element": {"Zn 3d": 0.01, "Al 3p": 0.29}}, "structure": {"origin_choice": 2, "cell": {"a": 4.508, "b": 9.454, "c": 14.525}, "sites": [["Zn", "8a", 0.125, 0.125, 0.125], ["Zn", "16g", 0.125, 0.125, 0.5277], ["Al", "16g", 0.125, 0.125, 0.3206]], "relaxed_in": "r²SCAN", "starting_structure": "a calculated one from the Alexandria database"}, "ground_state": {"method": "r²SCAN", "program": "our DFT code", "energy_above_hull_meV_per_atom": 65, "magnetic_order": "none"}, "notes_on_the_results": {"notes": ["Within 1.5 eV of the Fermi level the density of states, per eV and atom and averaged over about 0.1 eV, is highest (0.39) at +1.45 eV. Within 1.5 eV of the Fermi level it is lowest (0.25) at +0.35 eV.", "The rest of the states lies in shells that aren't named, such as most elements' outer s, or in no orbital, as between the atoms. At the Fermi level it is so large that the named shells are a poor description. Most metals' empty p shells aren't projected on, so their neighbours' counts and shares take in part of that weight.", "The remaining notes are on the crystal's structure and ground state.", "Another structure of this formula, one from Alexandria in space group R-3m, lies 38 meV per atom below the crystal."]}, "run_times": {"this_property": ["Our DFT code, r²SCAN single point with density of states (10 atoms, 9×9×9 k-mesh, 17×17×17 k-mesh for the density of states): 37 s on 16 vCPUs (Intel Xeon)."]}}